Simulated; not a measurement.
{"formula": "Ca4In2N", "space_group": "I4_1/amd", "property": "surface energy and work function", "of": {"face": "(0 0 1)", "termination": "In, with Ca at 0.27 Å beneath it as cut"}, "method": {"name": "r²SCAN on a slab", "program": "dft", "known_error": "In our r²SCAN tests, work functions were 0.2 eV too low on average and up to 0.7 (37 faces of 16 crystals), and five elements' mean surface energies within 21% of measurement; compounds' are untested."}, "notes": ["The surface stress is rough: in our test on one face of a metal, it went from 0.8 to 1.9 N/m with the mesh and the thickness.", "The cut breaks 16.7 Ca–In (3.34 Å) and 8.3 In–In (3.17 Å) bonds per nm², for the two new faces together.", "The slab is bare and stoichiometric. A learned potential (PET-OMat) chose its cut and starting positions, from which r²SCAN relaxed it. A reconstruction may have been missed, and no other thickness was tried."], "structure": {"origin_choice": 2, "cell": {"a": 4.9, "c": 28.987}, "sites": [["Ca", "8e", 0, 0.25, 0.1242], ["Ca", "8e", 0, 0.25, 0.7939], ["In", "8e", 0, 0.25, 0.2847], ["N", "4a", 0, 0.75, 0.125]], "relaxed_in": "r²SCAN", "starting_structure": "a calculated one from the Materials Project", "slab": {"atoms": 14, "thickness_A": 14.5, "surface_cell": {"a": 4.9, "b": 4.9, "gamma": 90.0}}}, "values": {"surface_energy_J_per_m2": 0.91, "work_function_eV": 3.48, "tensile_surface_stress_averaged_over_directions_N_per_m": 0.2, "outer_atoms_move_out_from_slab_middle_A": {"In": -0.32}}, "ground_state": {"method": "r²SCAN", "program": "dft", "energy_above_hull_meV_per_atom": 0, "magnetic_order": "none"}, "notes_on_the_results": {"notes": ["Another cut of this face gives 0.85 J/m², as the mean of its two sides."]}, "run_times": {"this_property": ["The learned potential PET-OMat, first guess at the structure, which DFT may not use (14 atoms): 9 s on 4 vCPUs (Intel Xeon).", "The learned potential PET-OMat, screening and relaxations of candidate slabs, 4 runs: from 27 s (at most 112 atoms, 1 face) to 3.6 min (at most 112 atoms, 13 faces) on 16 vCPUs, summing to 6.0 min.", "r²SCAN relaxation in a fixed cell, 4 runs (cell with vacuum): from 20 s (14 atoms, 64 k-points, 5 steps) to 74 s (42 atoms, 24 k-points, 6 steps) on 16 vCPUs (AMD EPYC), summing to 2.9 min.", "r²SCAN single point, 7 runs: from 16 s (14 atoms, 144 k-points, cell with vacuum) to 78 s (42 atoms, 48 k-points, cell with vacuum) on 16 vCPUs, summing to 5.2 min.", "Together these used 3.8 vCPU-hours.", "These runs were for 4 cuts of its faces together."]}}